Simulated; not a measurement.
{"formula": "Mg2RuSi", "space_group": "P6_3/mmc", "property": "Mössbauer parameters", "of": {"nucleus": "99Ru"}, "method": {"name": "r²SCAN", "program": "dft", "known_error": "In our tests its isomer shifts missed 11 measured ones by 0.06 mm/s on average, of a range of 1.9."}, "notes": ["The parameters are for atoms at rest. Velocities are for the γ ray of 89.4 keV. The coupling is eQVzz, for the excited level's tabulated quadrupole moment Q of +231 mb (Stone, IAEA, INDC(NDS)-0833, 2021).", "The isomer shift is against Ru metal, from the density at the nucleus by a straight line that is fitted to the measured shifts of 11 sites. Four of those are complex ions, which we calculated in salts of our own choice. We haven't compared this nucleus's calculated couplings with measured ones."], "caution": "Some of these results are doubtful; see the notes after them.", "values": {"sites": {"Ru": {"isomer_shift_mm_per_s": -0.17, "quadrupole_coupling_mm_per_s": -0.49, "Vzz_1e21_V_per_m2": -6.32, "asymmetry": 0, "Vzz_axis": "along c"}}}, "structure": {"cell": {"a": 4.138, "c": 9.085}, "sites": [["Mg", "4f", "1/3", "2/3", 0.584], ["Ru", "2c", "1/3", "2/3", 0.25], ["Si", "2b", 0, 0, 0.25]], "relaxed_in": "r²SCAN", "starting_structure": "a calculated one from the Alexandria database"}, "ground_state": {"method": "r²SCAN", "program": "dft", "energy_above_hull_meV_per_atom": 45, "magnetic_order": "none"}, "notes_on_the_results": {"notes": ["At Ru, a coarser mesh of k-points changes the quadrupole coupling by 0.03 mm/s.", "By Löwdin's projections, Ru's d orbitals hold 7.95 electrons, and dxy + dx²−y² − (dxz + dyz)/2 − dz² is −0.26, with z along the axis of Vzz. These counts move charge from anions to cations, so they compare only between sites with like neighbours, and to about 0.03 electron. A positive imbalance makes Vzz more positive, but uneven p orbitals, which aren't counted, often outweigh it."]}, "run_times": {"this_property": ["r²SCAN single point with electric field gradients (8 atoms, 3,600 k-points): 7 s on 16 vCPUs (AMD EPYC).", "r²SCAN single point with electric field gradients (8 atoms, 1,575 k-points): 12 s on 4 vCPUs (AMD EPYC).", "r²SCAN single point (8 atoms, 864 k-points): 12 s on 4 vCPUs (AMD EPYC).", "Together these used 3.5 vCPU-minutes."]}}